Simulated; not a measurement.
{"material": "Al0.75Sc0.25N with Y on 4.17% of the cation sites, stress-free", "series": ["Wurtzites with 2 Y on cation sites, in a cell of 48 formula units, stress-free: the host changes", "Al0.75Sc0.25N with 2 X on cation sites, in a cell of 48 formula units, stress-free: the element X changes", "Al0.75Sc0.25N with n Y on cation sites, in a cell of 48 formula units, stress-free: the number n changes"], "method": "Plane-wave PAW DFT in our DFT code, with static nuclei, in a neutral periodic cell of 48 formula units, Al34Sc12Y2N48. Structures were searched with the learned potential PET-MAD, which also proposed the steps, and relaxed on r²SCAN+rVV10's forces at the k-point (¼, ¼, ¼). Values in r²SCAN, PBEsol and LDA are each relaxed again in that functional, on its own lattice, and HSE06's are single points on the r²SCAN+rVV10 structures. Energies, gaps and charges are taken on four k-points that include Γ, after a search for lower electronic states, which also tries spin in the main method, and in the others if the gap is narrow. A gap is between the last filled and the first empty level there, a defect's included. The smooth cutoff is centred at 570 eV, or 510 eV in HSE06. The cell's size and c/a are free, and it keeps its hexagonal shape. The cations are in one fixed quasi-random arrangement. Coordinations are Hoppe's effective ones, with their weighted bond lengths. The dopants' and vacancies' sites aren't searched again in the reversed state, so it can differ in energy. Uniform reversal is a climbing elastic band on which the columns of atoms along c are held in step. The atoms are otherwise free. A barrier is its top over the starting state. That top wasn't tested for a second unstable direction, so a lower way may lie beside it. The polarisation is half the charge that a reversal moves along c, by Berry phases. Those phases, and the images' and the reversed state's energies, are at (¼, ¼, ¼). The steepest slope is the field along c at which the band's own path would run downhill throughout. Nothing is relaxed in a field, so it only estimates the intrinsic coercive field. Real films switch by nuclei and moving walls, at lower fields. The free path holds no atoms, and its barrier depends on the cell's size. It was searched with PET-MAD, on which its way between the saddles rests. The other methods have only the saddle that is highest in the main one.", "known_errors": ["The checks against measurements give mean differences, for r²SCAN+rVV10 unless another method is named. Our marks were set beforehand. A value's is in brackets, and changes between compositions or stresses have to be within 50% of their size, with 80% going the right way.", "The polarisation, against the remanent one of AlScN, AlBN, AlYN, AlGdN, GaScN and ZnMgO films: 7% off on 15 values (mark 10%); the changes are 37% off; 6 of 6 go the right way. This met our marks.", "The steepest slope of a uniform reversal's energy against its polarisation, in stress-free cells, against alloy films' coercive fields: 4.0 times as large on 9 values (mark 50%). This missed our marks. In clamped AlScN it's 6 times. Films switch by nuclei and moving walls.", "That slope's relative changes, against those of coercive fields: the changes are 39% off; 12 of 14 go the right way. This met our marks.", "Barriers have no measured values. Other dopants weren't checked, nor the effects of vacancies.", "VASP's r²SCAN+rVV10 differs by 1% on 6 barriers (of 228 meV per formula unit on average).", "In undoped crystals, on 24 barriers (of 409 meV per formula unit on average), the differences from the RPA are 3% for r²SCAN+rVV10, 4% for r²SCAN, 8% for PBEsol, 4% for LDA and 2% for HSE06.", "The free path is searched twice, the second time harder, and the lower sound one is kept. ", "Our DFT code warns that the Berry phases' mesh is coarse, but 2×2×4 k-points changed 7 polarisations by 0.2% at most.", "Another quasi-random arrangement of the dopants changed 12 uniform barriers by 4% on average, and 19 meV per formula unit at most."], "starting_state": {"r²SCAN+rVV10": {"a_A": 3.249, "c_A": 5.025, "c_over_a": 1.546, "mean_u": 0.3923, "least_and_most_buckling_of_a_column_A": [0.26, 0.64], "volume_per_cation_site_A3": 22.97, "by_element": {"Al": {"coordination": 4.0, "bond_A": 1.905, "bader_charge_e": 2.49}, "Sc": {"coordination": 4.0, "bond_A": 2.08, "bader_charge_e": 1.89}, "Y": {"coordination": 4.0, "bond_A": 2.201, "bader_charge_e": 1.97}, "N": {"coordination": 3.7, "bond_A": 1.938, "bader_charge_e": -2.32}}}, "gap_eV": {"r²SCAN+rVV10": 3.78, "HSE06": 4.69}}, "uniform_reversal": {"by the layered hexagonal structure": {"motion": "Each buckled layer flattens, and buckles the other way.", "barrier_meV_per_formula_unit": {"r²SCAN+rVV10": 130.9, "r²SCAN": 140.7, "PBEsol": 93.6, "LDA": 88.7, "HSE06": 126.9}, "polarisation_uC_per_cm2": {"r²SCAN+rVV10": 113.7, "r²SCAN": 114.1, "PBEsol": 112.2, "LDA": 113.1}, "steepest_slope_as_a_field_there_and_back_MV_per_cm": {"r²SCAN+rVV10": [17.9, 17.0], "r²SCAN": [19.0, 18.2], "PBEsol": [13.6, 13.0], "LDA": [13.4, 12.7]}, "reversed_state's_energy_meV_per_formula_unit": {"r²SCAN+rVV10": 7.6, "r²SCAN": 7.3, "PBEsol": 6.5, "LDA": 7.2}, "r²SCAN+rVV10": {"anions'_mean_travel_against_the_cations_A": 1.088, "effective_charge_of_an_anion_over_that_travel_e": -3.0, "images": {"charge_switched_uC_per_cm2": [0.0, 7.4, 18.2, 34.3, 57.6, 89.8, 134.3, 158.1, 179.6, 197.7, 210.6, 220.1, 227.4], "energy_meV_per_formula_unit": [0.0, 8.4, 34.1, 73.5, 112.3, 129.3, 130.3, 124.5, 102.5, 68.1, 37.1, 15.7, 7.6], "largest_force_left_eV_per_A": 0.04}}, "top": {"r²SCAN+rVV10": {"a_A": 3.411, "c_A": 4.345, "c_over_a": 1.274, "mean_u": 0.5183, "least_and_most_buckling_of_a_column_A": [-0.09, -0.04], "volume_per_cation_site_A3": 21.89, "by_element": {"Al": {"coordination": 4.3, "bond_A": 1.963, "bader_charge_e": 2.51}, "Sc": {"coordination": 4.8, "bond_A": 2.107, "bader_charge_e": 1.88}, "Y": {"coordination": 4.9, "bond_A": 2.201, "bader_charge_e": 1.96}, "N": {"coordination": 4.3, "bond_A": 1.998, "bader_charge_e": -2.33}}}, "gap_eV": {"r²SCAN+rVV10": 2.16, "HSE06": 3.0}}}}, "lowest_free_path_found": {"search": "PET-MAD relaxed 10 paths, towards 1 reversed state. The one that was kept, by its r²SCAN+rVV10 top, began as the route by the layered hexagonal structure, taken by single columns. It has 20 high summits in PET-MAD, of which r²SCAN+rVV10 refined 1.", "barrier_meV_per_formula_unit": {"r²SCAN+rVV10": 71.1, "r²SCAN": 68.4, "PBEsol": 67.1, "LDA": 69.7, "HSE06": 67.2}, "r²SCAN+rVV10": {"barrier_eV_per_cell": 3.41, "barrier_over_the_lowest_uniform_one": 0.54, "columns_at_the_top": {"under a fifth of the way": 10, "on their way": 1, "over four fifths of the way": 13}}, "top": {"r²SCAN+rVV10": {"a_A": 3.265, "c_A": 5.045, "c_over_a": 1.545, "mean_u": 0.5142, "least_and_most_buckling_of_a_column_A": [-0.65, 0.66], "volume_per_cation_site_A3": 23.29, "by_element": {"Al": {"coordination": 3.9, "bond_A": 1.901, "bader_charge_e": 2.49}, "Sc": {"coordination": 4.0, "bond_A": 2.079, "bader_charge_e": 1.89}, "Y": {"coordination": 4.1, "bond_A": 2.207, "bader_charge_e": 1.99}, "N": {"coordination": 3.7, "bond_A": 1.936, "bader_charge_e": -2.32}}}, "gap_eV": {"r²SCAN+rVV10": 3.13, "HSE06": 3.98}}}, "changes": {"from": "AlN with Sc on 25% of the cation sites, stress-free", "the barrier to uniform reversal by the layered hexagonal structure, in meV per formula unit": {"r²SCAN+rVV10": 13.5, "r²SCAN": 13.9, "PBEsol": 8.2, "LDA": 8.9, "HSE06": 11.6, "methods_agree_on_the_sign": "yes"}, "the barrier on the lowest free path found, in meV per formula unit": {"r²SCAN+rVV10": -4.1, "r²SCAN": -4.8, "PBEsol": -4.3, "LDA": -3.7, "HSE06": -5.1, "methods_agree_on_the_sign": "yes"}, "the polarisation that reverses by the layered hexagonal structure, in μC/cm²": {"r²SCAN+rVV10": -3.2, "r²SCAN": -3.2, "PBEsol": -3.4, "LDA": -3.5, "methods_agree_on_the_sign": "yes"}}, "r²SCAN+rVV10_structure_at_the_top_by_the_layered_hexagonal_structure": {"cell_A": [[10.234, 0.0, 0.0], [0.0, 11.817, 0.0], [0.0, 0.0, 8.69]], "fractional_positions": {"Al": "0.9978 0.0031 0.9674; 0.1570 0.2504 0.9704; 0.0010 0.1617 0.2216; 0.1665 0.4064 0.2128; 0.9970 0.0008 0.4689; 0.1585 0.2497 0.4656; 0.9981 0.1609 0.7149; 0.1602 0.4141 0.7227; 0.0015 0.4972 0.9673; 0.1633 0.9254 0.2226; 0.0006 0.4954 0.4683; 0.1657 0.7565 0.4717; 0.9988 0.6681 0.7143; 0.1611 0.9208 0.7129; 0.3303 0.1727 0.2180; 0.4992 0.4140 0.2176; 0.5061 0.2493 0.4640; 0.3310 0.4952 0.9682; 0.5046 0.7494 0.9608; 0.5019 0.9206 0.2217; 0.5037 0.7545 0.4749; 0.5040 0.9177 0.7149; 0.8377 0.2409 0.9706; 0.6695 0.1608 0.2274; 0.6706 0.9972 0.4667; 0.8344 0.2394 0.4657; 0.6706 0.1566 0.7103; 0.6644 0.5081 0.9768; 0.8326 0.7524 0.9559; 0.8365 0.9235 0.2235; 0.6667 0.5025 0.4594; 0.8318 0.7565 0.4808; 0.6694 0.6749 0.7142; 0.8374 0.9198 0.7134", "Sc": "0.1626 0.7559 0.9634; 0.3311 0.0010 0.9709; 0.5081 0.2508 0.9771; 0.3344 0.0020 0.4679; 0.3292 0.1745 0.7192; 0.5048 0.4179 0.7204; 0.3379 0.6680 0.2194; 0.3274 0.4913 0.4672; 0.3345 0.6673 0.7179; 0.6728 0.9946 0.9711; 0.8321 0.4055 0.2196; 0.6650 0.6761 0.2230", "Y": "0.9971 0.6680 0.2240; 0.8324 0.4118 0.7204", "N": "0.9993 0.0017 0.2303; 0.1624 0.2457 0.2266; 0.0010 0.1628 0.4753; 0.1520 0.4074 0.4799; 0.0007 0.0009 0.7258; 0.1469 0.2540 0.7301; 0.9989 0.1646 0.9811; 0.1634 0.4143 0.9764; 0.0108 0.4843 0.2285; 0.1751 0.7681 0.2340; 0.9995 0.6653 0.4893; 0.1549 0.9176 0.4766; 0.0144 0.5087 0.7281; 0.1568 0.7599 0.7202; 0.9862 0.6611 0.9629; 0.1543 0.9263 0.9798; 0.3343 0.0066 0.2270; 0.5032 0.2473 0.2328; 0.3313 0.1826 0.4723; 0.5129 0.4119 0.4710; 0.3328 0.9933 0.7244; 0.5172 0.2420 0.7239; 0.3222 0.1781 0.9822; 0.5016 0.4267 0.9838; 0.3299 0.4840 0.2220; 0.4987 0.7648 0.2347; 0.3338 0.6742 0.4777; 0.5115 0.9152 0.4778; 0.3219 0.4898 0.7319; 0.5113 0.7584 0.7224; 0.3436 0.6615 0.9740; 0.4998 0.9061 0.9794; 0.6681 0.9988 0.2339; 0.8355 0.2315 0.2345; 0.6671 0.1615 0.4713; 0.8305 0.4142 0.4681; 0.6687 0.9963 0.7210; 0.8330 0.2246 0.7235; 0.6806 0.1662 0.9864; 0.8341 0.4108 0.9812; 0.6563 0.4990 0.2229; 0.8262 0.7704 0.2391; 0.6676 0.6674 0.4825; 0.8355 0.9214 0.4820; 0.6614 0.5201 0.7344; 0.8340 0.7557 0.7173; 0.6700 0.6736 0.9717; 0.8480 0.9107 0.9752"}}, "run_times": ["one route's r²SCAN+rVV10 relaxations and elastic bands in our DFT code, with starts and steps from PET-MAD (96 atoms): 620 s on 8 vCPUs (AMD EPYC).", "a search for paths with PET-MAD, and its r²SCAN+rVV10 saddles in our DFT code, 2 runs (96 atoms): 5,104 to 9,657 s each on 8 vCPUs (Intel Xeon).", "r²SCAN+rVV10 single points in our DFT code, with a search for lower electronic states and Bader charges (96 atoms): 786 s on 8 vCPUs (Intel Xeon).", "the phases, bands and saddle relaxed again in r²SCAN, in our DFT code, with steps from PET-MAD (96 atoms): 439 s on 8 vCPUs (AMD EPYC).", "r²SCAN single points in our DFT code, with a search for lower electronic states (96 atoms): 320 s on 8 vCPUs (Intel Xeon).", "the phases, bands and saddle relaxed again in PBEsol, in our DFT code, with steps from PET-MAD (96 atoms): 440 s on 8 vCPUs (Intel Xeon).", "PBEsol single points in our DFT code, with a search for lower electronic states (96 atoms): 99 s on 8 vCPUs (Intel Xeon).", "the phases, bands and saddle relaxed again in LDA, in our DFT code, with steps from PET-MAD (96 atoms): 351 s on 8 vCPUs (AMD EPYC).", "LDA single points in our DFT code, with a search for lower electronic states (96 atoms): 66 s on 8 vCPUs (Intel Xeon).", "HSE06 single points in our DFT code, with a search for lower electronic states (96 atoms): 36 s on one H100.", "r²SCAN+rVV10 single points in our DFT code, with a search for lower electronic states and Berry phases (96 atoms): 353 s on 8 vCPUs (AMD EPYC).", "r²SCAN single points in our DFT code, with a search for lower electronic states and Berry phases (96 atoms): 300 s on 8 vCPUs (AMD EPYC).", "PBEsol single points in our DFT code, with a search for lower electronic states and Berry phases (96 atoms): 82 s on 8 vCPUs (AMD EPYC).", "LDA single points in our DFT code, with a search for lower electronic states and Berry phases (96 atoms): 176 s on 8 vCPUs (Intel Xeon)."]}